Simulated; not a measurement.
{"formula": "CaCuAu", "space_group": "C2/m", "property": "plasma frequency and Fermi velocity", "method": {"name": "r²SCAN", "program": "The DFT code and BoltzTraP2 26.3.1", "known_error": "In our tests on 28 metals, its plasma frequencies missed the measured ones by 13% in the median and were mostly too high, most of all in the magnets Fe and FeSn, at 1.7 and 2.6 times the measured."}, "notes": ["BoltzTraP2 interpolated the bands from 1214 irreducible k-points. The sums over the Fermi surface are at 300 K, without spin–orbit coupling. The plasma frequency is Drude's, unscreened. All electrons are taken to have one mean free path λ, which isn't calculated. Correlations that make electrons heavier are left out."], "structure": {"cell": {"a": 10.467, "b": 4.427, "c": 7.064, "beta": 132.42}, "sites": [["Ca", "4i", 0.0471, 0, 0.2939], ["Cu", "4i", 0.3513, 0, 0.2963], ["Au", "4i", 0.3226, 0, 0.877]], "relaxed_in": "r²SCAN", "starting_structure": "a calculated one from the Alexandria database"}, "values": {"plasma_frequency_eV": 4.89, "rms_fermi_velocity_1e5_m_per_s": 7.58, "resistivity_times_mean_free_path_1e-16_ohm_m2": 16.2, "lowest_plasma_frequency_eV": 4.38, "highest_plasma_frequency_eV": 5.38, "resistivity_times_mean_free_path_along_best_axis_1e-16_ohm_m2": 13.4, "resistivity_times_mean_free_path_along_worst_axis_1e-16_ohm_m2": 20.5}, "ground_state": {"method": "r²SCAN", "program": "dft", "energy_above_hull_meV_per_atom": 73, "magnetic_order": "none"}, "notes_on_the_results": {"notes": ["The plasma frequency is 5.38 eV along b, 4.85 at 3° from the normal to the bc plane and 4.38 at 3° from c, with a root mean square of 4.89. On their own k-mesh, these sums have 0.32 states per eV and atom at the Fermi level.", "The resistivity times λ is 13.4 × 10⁻¹⁶ Ω m² along b, 16.4 normal to the bc plane and 20.5 along c, with a harmonic mean of 16.2."]}, "run_times": {"this_property": ["r²SCAN single point with band energies (6 atoms, 360 k-points, bands at 163 k-points): 19 s on 4 vCPUs (AMD EPYC).", "r²SCAN single point with band energies, 4 runs (6 atoms, 360 k-points): from 7 s (bands at 320 k-points) to 17 s (bands at 1,214 k-points) on 16 vCPUs (AMD EPYC), summing to 46 s.", "BoltzTraP2, band interpolation and Boltzmann transport, 3 runs (6 atoms, 4 bands): from 8 s (163 irreducible k-points) to 9 s (1,214 irreducible k-points) on 4 vCPUs (AMD EPYC), summing to 25 s.", "Together these used 15 vCPU-minutes."]}}